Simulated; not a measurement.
{"title": "A matched pair for the selective deposition of Mo: MoCp₂H₂, with no inhibitor, on oxidised Cu and on SiO₂", "precursor": "MoCp₂H₂ [bis(cyclopentadienyl)dihydridomolybdenum]", "co-reactant": "H₂ [hydrogen]", "series": ["Selective deposition: MoCp₂H₂ [bis(cyclopentadienyl)dihydridomolybdenum], with no inhibitor, on two surfaces. The first is each member in turn, and the second is amorphous SiO₂ with 4.1 OH per nm²", "Selective deposition: each precursor, with no inhibitor, on two surfaces. The first is Cu₂O(100) with 5.6 bridging OH per nm² (a model of copper's native oxide), and the second is amorphous SiO₂ with 4.1 OH per nm²"], "method": "Plane-wave PAW DFT, on periodic slabs. Learned potentials quenched any glass and proposed the poses and paths, and r²SCAN+rVV10 refined the lowest, so it gives the structures, bond lengths and charges. The other functionals' energies are single points on those structures, with hybrids only where the slab has a gap. A lower pose or path may exist, and only a few sorts of first reaction were searched.", "known_errors": "Such calculations failed our test of whether they predict a measured selectivity. A kinetic rule, which we fixed beforehand, turned their energies into a call of growth on one surface, on the other, or with no selectivity. It was right for 22 of 50 published cases (44%), where always saying “no selectivity” is right for 25. Of the 25 selective cases it got 6 and had 3 backwards, and it called 9 of the other 25 selective. Where all the functionals agreed it was right for 19 of 38. On 24 further cases it got 11, as does that same guess. This tests the slabs, the energies and that rule together, and says nothing of any one energy's accuracy. The simpler comparisons of rates that are given here weren't tested themselves, and neither they nor the methods' agreement should be read as a forecast of whether or where a film grows. Each surface is one small, ideal patch, which is taken to stay as it is. A rate is that of the most reactive site that was found, however scarce, so a face with few such sites can seem as reactive as one with many. Steps, grain boundaries, dirt, later reactions, the precursor's decomposition in the gas and the growth of nuclei are left out, so a ratio of first steps' rates isn't a film's selectivity. This method's transition states missed our check against measurements: r²SCAN+rVV10 put 18 of 19, mostly of small molecules on silicon and metals, lower against the gas than experiments do, and was off by 0.38 eV on average (76% of their mean size, or 3.7 decades in a rate at 250 °C), and rev-vdW-DF2 by 0.30 eV (59%). A second check judged r²SCAN+rVV10's mean errors by pass marks that we fixed beforehand. Its measurements are mostly of small molecules, and its desorptions mostly of weakly bound ones, near 200 K. The 55 free-energy barriers to desorption from metals were 22% off, mostly too high, which passes, but is no better than guessing one value for all (rev-vdW-DF2 was 30% off, mostly too low, and misses). Without Au and Ag r²SCAN+rVV10's error is 32%, which would miss. The 31 on bare oxides and graphite were 18% off, which passes (rev-vdW-DF2 was 29% off, and misses). The 20 prefactors of desorption were 1.5 decades off, mostly too high, which only just passes, but is no better than guessing one value for all. The 16 free-energy barriers to a first reaction on metals were 26% off, mostly too low, which misses (rev-vdW-DF2 was 26% off, mostly too low, and misses). The 14 free-energy barriers to a layer's decomposition on metals were 51% off, mostly too high, which misses, and is no better than guessing one value for all (rev-vdW-DF2 was 50% off, and misses). The worst was four times too high, in a perfect layer that left its fragments no free site, and 3 more layers gave no value. The 10 chances that a precursor reacts at a collision were 4.2 decades off, too high in 8, which misses, and is no better than guessing one value for all (rev-vdW-DF2 was 4.0 decades off, too high in 8, and misses). About half of those references are our estimates from the dose that saturates a face, whereas the calculation is for its best site. The 12 chances that H₂ or CH₄ reacts at a collision with a metal were 1.6 decades off, too high in 12, which passes (rev-vdW-DF2 was 1.0 decades off, too high in 10, and passes). The 43 full layers' densities were 27% off, which misses. On metals the outcome was right for 42 of 43 molecules that react on heating, and 18 of 27 that leave whole, which misses. Another 5 of its slowest cases hadn't ended. No rate was checked for a precursor of Mo, Ru or Hf, on a native oxide, or for any precursor on a layer. The SiO₂ slab isn't in its lowest form. The values here count from the slab as it was prepared, unless they say otherwise.", "definitions": "Energies are electronic ones, in eV, with no zero-point term. A binding energy, a top and a reaction energy count from the surface and the molecule apart, and are negative where they lie lower. A reaction's top is its highest saddle, or what stands in for one, and its products may lie higher still. Its barrier is that top above the whole molecule's bound state, as it's given. No barrier was searched between that state and the gas or a path's start, so the desorption barrier is taken as the binding's size. A reaction's values are those of the site where its path was followed, and its product may lie lower at another. A table of the fastest reaction's rates takes each method's own fastest at each temperature. A star marks what is bound to the surface, and ·H a molecule or ligand that has taken up a hydrogen.", "rates": {"about": "Rates are by transition-state theory, from each named method's energies on r²SCAN+rVV10's structures, with a value for each temperature. The spread is the range of the methods' logarithms. rev-vdW-DF2 and optB88-vdW are close kin, so their agreement shows little. Gases are ideal, with their translation, rigid rotation, symmetry number and spin. Calculated vibrations are r²SCAN+rVV10's harmonic ones, of the whole molecule and of the surface's light atoms that it engages. A small imaginary one counts as real, and any under 50 cm⁻¹ is raised to that. Estimated vibrations come from a rule of ours, which turns a gas's rigid motions into soft vibrations and is fitted to calculated ones, so their prefactors are only typical ones. On 919 calculated states, most of them outside that fit, it misses the free energy's thermal part by 12% on average (about 13-fold in a rate at 280 °C), and by far more with bulky ligands, so it's shifted to match a like calculated state where there is one. Where H₂ meets a precursor's fragment, the estimate for a top or an added product is instead the median of the like calculated ones, which misses those by 7% on average. Every site is taken to cover 0.2 nm², to match the calculated one, to ignore its neighbours and to trap each molecule that strikes it while it's empty. Desorption follows from that by detailed balance. “At once” marks a constant over kT/h, about 10¹³ s⁻¹, where this theory fails and no spread is given. A reaction's rate is how fast an unreacted site is converted for good, if that were its only reaction. A product can fall back until its by-product leaves, or until a further step uses it up, which is assumed to take a second. Only the time that a site spends unreacted is counted, so a rate can exceed that step's. The rate includes the wait for a molecule, so it can't exceed the collisions, and methods that all reach that limit may still differ on the barrier. Tunnelling, other conformers and a weakly bound molecule's free gliding are left out, so the spread isn't the whole error. These are single steps on an ideal face, and not rates of growth.", "celsius": [150, 250, 350], "pressures_Pa": {"precursor": 10, "co-reactant": 100}}, "surfaces": {"oxidised Cu": {"is": "Cu₂O(100) with 5.6 bridging OH per nm² (a model of copper's native oxide)", "note": "A real native oxide is disordered, can have Cu(II) at its top, and has the metal beneath it. This slab has none of those, and no Cu that lacks a bond.", "slab's_band_edges_from_the_vacuum_eV": {"r²SCAN+rVV10": {"highest_filled": -4.16, "lowest_empty": -3.0}, "HSE06-D3(BJ)": {"highest_filled": -4.9, "lowest_empty": -2.51}}}, "SiO₂": {"is": "amorphous SiO₂ with 4.1 OH per nm²", "note": "This is one patch of 1.5 nm² of one glass, whose sites differ from each other and from other patches'. It has strained small rings, and hollows about 5 Å deep.", "slab's_band_edges_from_the_vacuum_eV": {"r²SCAN+rVV10": {"highest_filled": -8.15, "lowest_empty": -1.93}, "HSE06-D3(BJ)": {"highest_filled": -9.09, "lowest_empty": -1.75}}}}, "precursor_on_the_clean_surfaces": {"oxidised Cu": {"cell": "1.43 nm², 120 atoms before the gas, 1×1 k-points and 540 eV", "whole_molecule": {"held_by": "3 dihydrogen bonds between its H and the face's H", "shortest_distances_Å": {"its H to the face's H": 1.82}, "its_most_stretched_bond": "Mo–C, by 5%", "bader_charge_of_the_bound_molecule_e": 0.04, "binding_energy_eV": {"r²SCAN+rVV10": -1.07, "rev-vdW-DF2": -0.86, "optB88-vdW": -1.06, "HSE06-D3(BJ)": -1.18, "spread": "0.32 eV (30%)"}, "vibrations": "calculated", "desorption": {"log10_prefactor_per_second_at_250_C": 17.1, "log10_rate_constant_per_second": {"r²SCAN+rVV10": [5.6, 7.9, 9.3], "rev-vdW-DF2": [8.1, 9.9, 11.0], "optB88-vdW": [5.7, 7.9, 9.4], "HSE06-D3(BJ)": [4.3, 6.8, 8.4], "spread": [3.8, 3.1, 2.6]}}}, "fastest_reaction_by_r²SCAN+rVV10_at_250_C": {"equation": "MoCp₂H₂ → MoH(C₅H₅)₂* + H*", "doubts": ["Some of these results are doubtful; see the notes after them."], "sort": "scission of its Mo–H bond", "lengths_at_its_top_Å": {"Mo–H, parting": 3.63, "Mo–O, forming": 2.67, "H–Cu, forming": 1.52}, "bader_charge_of_the_gas's_atoms_at_its_end_e": 0.36, "barrier_eV": {"r²SCAN+rVV10": 1.64, "rev-vdW-DF2": 1.7, "optB88-vdW": 1.71, "HSE06-D3(BJ)": 2.16, "spread": "0.52 eV (32%)"}, "top_eV": {"r²SCAN+rVV10": 0.57, "rev-vdW-DF2": 0.84, "optB88-vdW": 0.65, "HSE06-D3(BJ)": 0.98, "spread": "0.41 eV (72%)"}, "reaction_energy_eV": {"r²SCAN+rVV10": -0.92, "rev-vdW-DF2": -0.71, "optB88-vdW": -0.92, "HSE06-D3(BJ)": -0.79, "spread": "0.21 eV (23%)"}, "vibrations": "calculated", "log10_prefactor_per_second_at_250_C": 12.3, "notes_on_the_results": {"doubts": ["A path with a saddle 0.44 eV lower was passed over, for its poorer product or its other stages.", "Its reaction energy is that of a lower form of the product, to which no way was calculated."]}}, "log10_rate_of_the_fastest_reaction_per_site_per_second": {"r²SCAN+rVV10": [-8.0, -6.7, -7.1], "rev-vdW-DF2": [-11.2, -9.2, -8.9], "optB88-vdW": [-9.0, -7.4, -7.3], "HSE06-D3(BJ)": [-13.1, -10.6, -9.1], "spread": [5.1, 3.9, 2.0]}, "other_reactions": [{"equation": "O–H* + MoCp₂H₂ → O–MoH₂(C₅H₅)* + CpH, with that O pulled off the face", "r²SCAN+rVV10": {"top_eV": 0.69, "reaction_energy_with_the_by_product_in_the_gas_eV": 0.08}}, {"equation": "O–H* + MoCp₂H₂ → O–MoH(C₅H₅)₂* + H₂", "doubts": ["Some of these results are doubtful; see the notes after them."], "r²SCAN+rVV10": {"top_eV": 1.08, "reaction_energy_with_the_by_product_in_the_gas_eV": -0.35}, "notes_on_the_results": {"doubts": ["Its saddle is DFT's version of a proposed path's top, and wasn't joined to the reactants and the product, so a higher one may lie on the way."]}}]}, "SiO₂": {"cell": "1.45 nm², 101 atoms before the gas, 1×1 k-points and 540 eV", "whole_molecule": {"held_by": "3 dihydrogen bonds between its H and the face's H", "shortest_distances_Å": {"its H to the face's H": 1.71}, "bader_charge_of_the_bound_molecule_e": 0.11, "binding_energy_eV": {"r²SCAN+rVV10": -1.25, "rev-vdW-DF2": -1.16, "optB88-vdW": -1.42, "HSE06-D3(BJ)": -1.36, "ωB97M-V": -1.31, "spread": "0.26 eV (21%)"}, "vibrations": "calculated", "desorption": {"log10_prefactor_per_second_at_250_C": 17.3, "log10_rate_constant_per_second": {"r²SCAN+rVV10": [3.9, 6.5, 8.2], "rev-vdW-DF2": [5.0, 7.4, 9.0], "optB88-vdW": [1.9, 4.9, 6.9], "HSE06-D3(BJ)": [2.5, 5.4, 7.3], "ωB97M-V": [3.2, 5.9, 7.7], "spread": [3.1, 2.5, 2.1]}}}, "fastest_reaction_by_r²SCAN+rVV10_at_250_C": {"equation": "O–H* + MoCp₂H₂ → O–MoH(C₅H₅)₂* + H₂", "doubts": ["Some of these results are doubtful; see the notes after them."], "sort": "exchange of its H with the face's O–H", "lengths_at_its_top_Å": {"O–H, parting": 2.14, "Mo–H, parting": 2.48, "H–H, forming": 0.76, "Mo–O, forming": 2.92}, "barrier_eV": {"r²SCAN+rVV10": 1.46, "rev-vdW-DF2": 1.37, "optB88-vdW": 1.24, "HSE06-D3(BJ)": 1.62, "ωB97M-V": 1.51, "spread": "0.38 eV (26%)"}, "top_eV": {"r²SCAN+rVV10": 0.21, "rev-vdW-DF2": 0.21, "optB88-vdW": -0.17, "HSE06-D3(BJ)": 0.25, "ωB97M-V": 0.2, "spread": "0.42 eV (200%)"}, "reaction_energy_with_the_by_product_in_the_gas_eV": {"r²SCAN+rVV10": -0.87, "rev-vdW-DF2": -0.86, "optB88-vdW": -1.23, "HSE06-D3(BJ)": -0.81, "ωB97M-V": -0.92, "spread": "0.42 eV (48%)"}, "desorption_barrier_of_the_by_product_eV": {"r²SCAN+rVV10": 0.06, "rev-vdW-DF2": 0.06, "optB88-vdW": 0.08, "HSE06-D3(BJ)": 0.08, "ωB97M-V": 0.08, "spread": "0.02 eV"}, "vibrations": "calculated", "log10_prefactor_per_second_at_250_C": 13.0, "notes_on_the_results": {"doubts": ["Bonds changed as its surface was relaxed, so that may differ from its description."]}}, "log10_rate_of_the_fastest_reaction_per_site_per_second": {"r²SCAN+rVV10": [-3.8, -2.7, -2.3], "rev-vdW-DF2": [-3.3, -2.7, -2.3], "optB88-vdW": [-1.0, 0.9, 0.8], "HSE06-D3(BJ)": [-5.5, -3.2, -2.7], "ωB97M-V": [-4.3, -2.7, -2.3], "spread": [4.5, 4.1, 3.5]}, "other_reactions": [{"equation": "O–H* + MoCp₂H₂ → O–MoH₂(C₅H₅)* + CpH", "r²SCAN+rVV10": {"top_eV": 0.04, "reaction_energy_with_the_by_product_in_the_gas_eV": 1.22}}]}}, "co_reactant_on_the_clean_surface": {"oxidised Cu": {"cell": "1.43 nm², 120 atoms before the gas, 1×1 k-points and 540 eV", "whole_molecule": {"held_by": "no bond or hydrogen bond, going by distances", "shortest_distances_Å": {"its H to the face's Cu": 3.04}, "bader_charge_of_the_bound_molecule_e": -0.01, "binding_energy_eV": {"r²SCAN+rVV10": -0.09, "rev-vdW-DF2": -0.07, "optB88-vdW": -0.09, "HSE06-D3(BJ)": -0.1, "spread": "0.03 eV"}, "vibrations": "calculated", "desorption": {"log10_prefactor_per_second_at_250_C": 12.2, "log10_rate_constant_per_second": {"r²SCAN+rVV10": [12.2, 12.3, 12.2], "rev-vdW-DF2": [12.5, 12.4, 12.4], "optB88-vdW": [12.2, 12.2, 12.2], "HSE06-D3(BJ)": [12.1, 12.1, 12.1], "spread": [0.4, 0.3, 0.3]}}}, "fastest_reaction_by_r²SCAN+rVV10_at_250_C": {"equation": "OH* + H₂ → H* + H₂O", "sort": "condensation of its H–H with the face's O–H group", "lengths_at_its_top_Å": {"H–H, parting": 0.88, "H–O, forming": 1.52, "Cu–H, forming": 1.6}, "barrier_eV": {"r²SCAN+rVV10": 1.02, "rev-vdW-DF2": 1.06, "optB88-vdW": 1.12, "HSE06-D3(BJ)": 1.07, "spread": "0.10 eV (10%)"}, "reaction_energy_with_the_by_product_in_the_gas_eV": {"r²SCAN+rVV10": 0.1, "rev-vdW-DF2": 0.08, "optB88-vdW": 0.18, "HSE06-D3(BJ)": 0.02, "spread": "0.16 eV (160%)"}, "desorption_barrier_of_the_by_product_eV": "The products lie under 0.1 eV higher apart than where the path ended, which may be a strained state.", "vibrations": "calculated", "log10_prefactor_per_second_at_250_C": 10.5}, "log10_rate_of_the_fastest_reaction_per_site_per_second": {"r²SCAN+rVV10": [-7.4, -5.2, -3.7], "rev-vdW-DF2": [-8.1, -5.8, -4.2], "optB88-vdW": [-8.5, -6.1, -4.4], "HSE06-D3(BJ)": [-7.8, -5.5, -4.0], "spread": [1.1, 0.9, 0.7]}, "other_reactions": [{"equation": "H₂ → H* + H*", "doubts": ["Some of these results are doubtful; see the notes after them."], "notes_on_the_results": {"doubts": ["At 250 °C its product mostly falls back.", "A stretch of its way has no located saddle, and a higher one may lie there.", "A path with a saddle 0.29 eV lower was passed over, for its poorer product or its other stages."]}}]}}, "co_reactant_on_what_the_precursor_leaves_at_250_C": {"oxidised Cu": {"the_fragment": "It's the product of MoCp₂H₂ → MoH(C₅H₅)₂* + H*. The fragment is taken as given. By r²SCAN+rVV10 at 250 °C and 10 Pa it forms at 10^-6.6 s⁻¹ for each site, and falls back at 10^-0.7 s⁻¹. An atom that is called the face's may be the fragment's.", "cell": "1.43 nm², 143 atoms before the gas, 1×1 k-points and 540 eV", "whole_molecule": {"held_by": "no bond or hydrogen bond, going by distances", "shortest_distances_Å": {"its H to the face's O": 2.62}, "bader_charge_of_the_bound_molecule_e": -0.01, "binding_energy_eV": {"r²SCAN+rVV10": -0.09, "rev-vdW-DF2": -0.08, "optB88-vdW": -0.11, "HSE06-D3(BJ)": -0.12, "spread": "0.04 eV"}, "vibrations": "calculated", "desorption": {"log10_prefactor_per_second_at_250_C": 12.4, "log10_rate_constant_per_second": {"r²SCAN+rVV10": [12.3, 12.3, 12.3], "rev-vdW-DF2": [12.4, 12.4, 12.4], "optB88-vdW": [12.1, 12.2, 12.2], "HSE06-D3(BJ)": [12.0, 12.1, 12.2], "spread": [0.4, 0.3, 0.2]}}}, "fastest_reaction_by_r²SCAN+rVV10_at_250_C": {"equation": "MoH(C₅H₅)₂* + H₂ → MoH₂(C₅H₅)* + CpH", "sort": "transfer of its hydrogen to the fragment's C₅H₅", "lengths_at_its_top_Å": {"H–H, parting": 1.15, "H–C, forming": 1.46, "Mo–H, forming": 1.75}, "barrier_eV": {"r²SCAN+rVV10": 2.04, "rev-vdW-DF2": 1.99, "optB88-vdW": 2.04, "HSE06-D3(BJ)": 2.1, "spread": "0.11 eV (5%)"}, "top_eV": {"r²SCAN+rVV10": 1.94, "rev-vdW-DF2": 1.9, "optB88-vdW": 1.93, "HSE06-D3(BJ)": 1.98, "spread": "0.08 eV (4%)"}, "reaction_energy_with_the_by_product_in_the_gas_eV": {"r²SCAN+rVV10": 1.69, "rev-vdW-DF2": 1.56, "optB88-vdW": 1.59, "HSE06-D3(BJ)": 1.5, "spread": "0.19 eV (11%)"}, "desorption_barrier_of_the_by_product_eV": {"r²SCAN+rVV10": 1.16, "rev-vdW-DF2": 1.05, "optB88-vdW": 1.06, "HSE06-D3(BJ)": 0.96, "spread": "0.20 eV (17%)"}, "vibrations": "calculated", "log10_prefactor_per_second_at_250_C": 10.2}, "log10_rate_of_the_fastest_reaction_per_site_per_second": {"r²SCAN+rVV10": [-19.5, -15.1, -12.1], "rev-vdW-DF2": [-19.1, -14.7, -11.7], "optB88-vdW": [-19.4, -15.0, -12.0], "HSE06-D3(BJ)": [-20.0, -15.5, -12.4], "spread": [0.9, 0.8, 0.7]}}, "SiO₂": {"the_fragment": "It's the product of O–H* + MoCp₂H₂ → O–MoH(C₅H₅)₂* + H₂. The fragment is taken as given. By r²SCAN+rVV10 at 250 °C and 10 Pa it forms at 10^-2.7 s⁻¹ for each site. That first reaction has doubts of its own. An atom that is called the face's may be the fragment's.", "cell": "1.45 nm², 122 atoms before the gas, 1×1 k-points and 540 eV", "whole_molecule": {"held_by": "no bond or hydrogen bond, going by distances", "shortest_distances_Å": {"its H to the face's H": 2.27}, "bader_charge_of_the_bound_molecule_e": 0.0, "binding_energy_eV": {"r²SCAN+rVV10": -0.14, "rev-vdW-DF2": -0.14, "optB88-vdW": -0.16, "HSE06-D3(BJ)": -0.17, "ωB97M-V": -0.14, "spread": "0.03 eV (21%)"}, "vibrations": "calculated", "desorption": {"log10_prefactor_per_second_at_250_C": 13.1, "log10_rate_constant_per_second": {"r²SCAN+rVV10": [12.6, 12.7, 12.7], "rev-vdW-DF2": [12.5, 12.6, 12.7], "optB88-vdW": [12.3, 12.5, 12.6], "HSE06-D3(BJ)": [12.2, 12.4, 12.5], "ωB97M-V": [12.5, 12.6, 12.7], "spread": [0.4, 0.3, 0.2]}}}, "fastest_reaction_by_r²SCAN+rVV10_at_250_C": {"equation": "MoH(C₅H₅)₂* + H₂ → MoH₂(C₅H₅)₂* + H*, with that H on an atom that held the fragment, and then MoC₁₀H₁₂ leaves to the gas", "doubts": ["Its top is the highest structure on the lowest way through all that DFT's search calculated, and may be no true saddle.", "Some of these results are doubtful; see the notes after them."], "sort": "scission of its H–H bond across the fragment's bond to the face", "lengths_at_its_top_Å": {"H–H, parting": 0.76, "H–O, forming": 2.15, "Mo–H, forming": 2.48}, "barrier_eV": {"r²SCAN+rVV10": 1.22, "rev-vdW-DF2": 1.21, "optB88-vdW": 1.22, "HSE06-D3(BJ)": 1.23, "ωB97M-V": 1.26, "spread": "0.05 eV (4%)"}, "top_eV": {"r²SCAN+rVV10": 1.08, "rev-vdW-DF2": 1.07, "optB88-vdW": 1.06, "HSE06-D3(BJ)": 1.07, "ωB97M-V": 1.12, "spread": "0.06 eV (6%)"}, "reaction_energy_with_the_by_product_in_the_gas_eV": {"r²SCAN+rVV10": 0.87, "rev-vdW-DF2": 0.86, "optB88-vdW": 1.23, "HSE06-D3(BJ)": 0.81, "ωB97M-V": 0.92, "spread": "0.42 eV (48%)"}, "desorption_barrier_of_the_by_product_eV": {"r²SCAN+rVV10": 1.19, "rev-vdW-DF2": 1.1, "optB88-vdW": 1.38, "HSE06-D3(BJ)": 1.29, "ωB97M-V": 1.21, "spread": "0.28 eV (24%)"}, "vibrations": "calculated", "log10_prefactor_per_second_at_250_C": 11.6, "notes_on_the_results": {"doubts": ["An approximate top stands in for its transition state, so its rate is rough.", "Its by-product was taken away and the rest relaxed. A short scan of any bond that held it met nothing harder than the reaction itself, but no saddle was searched for, so the rate is an upper limit."]}}, "log10_rate_of_the_fastest_reaction_per_site_per_second": {"r²SCAN+rVV10": [-9.2, -6.6, -4.8], "rev-vdW-DF2": [-9.0, -6.5, -4.7], "optB88-vdW": [-8.9, -6.4, -4.6], "HSE06-D3(BJ)": [-9.0, -6.4, -4.7], "ωB97M-V": [-9.7, -7.0, -5.1], "spread": [0.8, 0.6, 0.5]}, "other_reactions": [{"equation": "MoH(C₅H₅)₂* + H₂ → MoH₂(C₅H₅)* + CpH", "doubts": ["Some of these results are doubtful; see the notes after them."], "r²SCAN+rVV10": {"top_eV": 1.73, "reaction_energy_with_the_by_product_in_the_gas_eV": 2.04}, "notes_on_the_results": {"doubts": ["Its top is a constrained structure, and no saddle."]}}]}}, "comparison": {"about": "These are calculated steps on ideal slabs, and no forecast of whether or where a film grows, even where the methods agree. A rule that we built on such steps called 22 of 50 published cases of selective deposition rightly (44%), where always saying “no selectivity” gets 25. What follows comes from the same states as the rates above. The precursor's uptake is how often an empty site gains it for at least a second. Where the bound molecule stays that long, every collision is assumed to count, less any that a calculated saddle before that state turns back. Otherwise it's the collisions times the chance of its likeliest reaction that leaves its central atom there. It has a range where a product can fall back or carry that atom off, or where the whole molecule, if it ignored its neighbours, would fill most sites but leaves within a second, as the further step that uses that state up takes a second or no time. Where r²SCAN+rVV10 has a by-product leave within that second, its calculated exit is the further step, and gives no range.", "log10_of_the_precursor's_uptake_on_oxidised Cu_over_that_on_SiO₂": {"r²SCAN+rVV10": ["-12.2 to -4.7", -4.0, "-4.8 to -3.4"], "rev-vdW-DF2": ["-10.9 to -7.9", -6.5, "-6.6 to -5.5"], "optB88-vdW": ["-13.2 to -10.3", -8.4, -8.0], "HSE06-D3(BJ)": ["-17.1 to -9.1", -7.4, -6.4], "spread": [6.2, 4.4, 4.6]}, "at_250_C": "By r²SCAN+rVV10, on oxidised Cu the precursor is taken up by reacting (MoCp₂H₂ → MoH(C₅H₅)₂* + H*), at about 10^-7 s⁻¹. On oxidised Cu that reaction may have an easier way than the one that is given, so the rate may be too low. On SiO₂ the precursor is taken up by reacting (O–H* + MoCp₂H₂ → O–MoH(C₅H₅)₂* + H₂), at about 10^-3 s⁻¹. Its calculated uptake is at least tenfold faster on SiO₂ by all 4 methods."}, "run_times": {"about": "Measured hours of all the calculations that this pair draws on, most of which other records share. A card is a GPU.", "programs": ["dft", "dft", "PET-MAD-S 1.6.0", "simple-dftd3 1.7"], "r²SCAN+rVV10": {"core_hours": 1336.94}, "rev-vdW-DF2": {"core_hours": 28.22}, "optB88-vdW": {"core_hours": 24.78}, "HSE06-D3(BJ)": {"core_hours": 209.0, "card_hours": 0.13}, "ωB97M-V": {"core_hours": 52.5, "card_hours": 0.17}, "searches, and other runs": {"core_hours": 393.78, "card_hours": 0.34}}}